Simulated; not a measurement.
{"formula": "Fr2Rh3O4", "space_group": "Fmmm", "property": "optical response and colour of a metal", "method": {"name": "r²SCAN", "program": "dft", "known_error": "In our tests on 21 metals, its reflectance near 633 nm missed the measured one by 4 percentage points in the median, but by 19 to 28 in copper, TiN and AuAl₂, and in an earlier test by 38 in VN."}, "notes": ["The spectrum is that of independent particles, without local fields or spin–orbit coupling. The free electrons' damping isn't calculated, but taken as 0.1 eV. The transitions between bands are smeared by 0.1 eV, and their lifetimes, which would smooth peaks and dips, are left out.", "A reflectance is a flat surface's at normal incidence, and the colour is that of its mirror reflection in daylight. They and ε are means over polarisations. The film is free-standing and has that mean ε, and the sunlight is AM1.5G. The sphere is far smaller than the wavelength, and a value for a range is a mean over photon energy. The dip is the lowest clear local minimum from 390 to 750 nm, and its place is only rough.", "The lowest plasmon is taken as the first energy at which ε₁ rises through zero with an ε₂ under 2, or under 5 if that zero is sharp. The strongest peak of energy loss can lie far higher.", "The remaining notes are on the crystal's structure and ground state.", "Nearly all the compounds of Fr from which the hull is built are copies of like elements' compounds, so a missing competing phase is likelier than usual."], "structure": {"cell": {"a": 5.332, "b": 9.171, "c": 16.294}, "sites": [["Fr", "8i", 0, 0, 0.3487], ["Rh", "4a", 0, 0, 0], ["Rh", "8e", 0.25, 0.25, 0], ["O", "16m", 0, 0.167, 0.0815]], "relaxed_in": "r²SCAN", "starting_structure": "a guess, made by putting other elements into another crystal's structure, with its cell estimated from like compounds, by learned potentials and a fit to DFT's volumes"}, "values": {"unscreened_plasma_energy_of_free_electrons_eV": 2.77, "least_unscreened_plasma_energy_over_polarisations_eV": 0.03, "polarisation_of_plasmon_and_onset": "along b", "lowest_plasmon_eV": 2.33, "interband_onset_eV": null, "width_of_clear_window_above_plasmon_eV": 0.9, "reflectance_percent": {"450 nm": 8, "550 nm": 27, "633 nm": 35, "650 nm": 35}, "permittivity_at_633_nm": {"ε1": 0.46, "ε2": 2.2}, "dip_in_reflectance": {"wavelength_nm": 490, "reflectance_percent": 7}, "interband_ε2": {"0.5 eV": 24, "0.75 eV": 4.8, "1 eV": 1.6, "1.25 eV": 0.52, "1.5 eV": 4.1, "2 eV": 1.9, "3 eV": 0.53, "5 eV": 1.9}, "colour_CIELAB": {"L*": 57, "a*": 15, "b*": 38, "C*": 41}, "sunlight_absorbed_by_an_opaque_piece_percent": 64, "daylight_through_a_10_nm_film_percent": 88, "width_of_hyperbolic_range_eV": 0.88, "absorption_of_a_small_sphere_in_water_um2_per_um3": {"400 to 700 nm": 15, "700 to 1350 nm": 17}, "mean_interband_ε2_from_800_to_2500_nm": 4.3}, "ground_state": {"method": "r²SCAN", "program": "dft", "energy_above_hull_meV_per_atom": 0, "magnetic_order": "none"}, "notes_on_the_results": {"notes": ["The free electrons' plasma energy is 2.77 eV (3.4 along a, 3.4 along b and 0.0 along c). The plasmon is given for light polarised along b, where the crystal conducts best. That polarisation's ε₁ first rises through zero at 1.40 eV, but with an ε₂ of 4.3 that is too damped to count as a plasmon. With such a loss a zero counts only if its width is under a fifth of its energy, and this one's width is 1.35 eV. The lowest zero that is sharp, or has little loss, is the plasmon at 2.33 eV. By axis, the lowest plasmons are: 2.31 eV along a, 2.33 eV (a zero at 1.40 eV is too damped) along b and none under 8 eV along c.", "Up to 8 eV, the mean ε₂ of the transitions between bands has local peaks of 4.0 at 1.6 eV, 7.5 at 3.6 eV and 6.0 at 5.5 eV. For light polarised along b, the ε₂ of the transitions between bands is already over 1 at 0.3 eV, the lowest energy that is looked at, so no onset is given. But it falls under 1 higher up. Counting only energies below 5 eV, it stays there longest from 2.23 eV, and that stretch ends at 3.23 eV. It stays under 1 from the plasmon up to 3.23 eV, which is a clear window of 0.90 eV.", "At 633 nm, by axis, ε is −2.2 + 3.1i along a, −2.1 + 3.2i along b and 5.6 + 0.20i along c. Depending on the polarisation, it reflects 45% along a, 44% along b and 17% along c, a contrast of 29 points by the unrounded values.", "Between 0.5 and 5 eV, a small sphere of it in water absorbs with its most prominent peak at 1.26 eV, where its cross-section for each volume is 61 μm² per μm³ and ε is −3.6 + 1.4i for the polarisation that absorbs most. The sphere's plasmon needs ε₁ near −3.5 and a small ε₂.", "From 0.43 eV to 1.31 eV the crystal is hyperbolic: ε₁ is negative for one polarisation and positive for another, and in both larger in size than ε₂. The loss matters least at 1.12 eV, where ε is −8.8 + 1.8i along a, −9.1 + 1.9i along b and 4.9 + 0.00i along c. Its lower end is set by the negative ε₁, and just beyond it ε is −74 + 77i along a. Its upper end is set by the negative ε₁, and just beyond it ε is −1.7 + 2.0i along b.", "Correlation, which makes the electrons of a narrow d band heavier, is left out, so the real plasma energies are probably lower. Local fields would change ε most for light polarised perpendicular to its layers."]}, "run_times": {"this_property": ["r²SCAN single point with independent-particle optics (9 atoms, 288 k-points, 72 empty bands, k·p interpolation between the k-points): 15 min on 16 vCPUs (Intel Xeon)."]}}